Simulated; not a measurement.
{"formula": "KNiAsO4", "space_group": "R-3", "property": "lattice thermal conductivity", "of": {"temperature_K": 300}, "method": {"name": "the phonons' Boltzmann equation with three-phonon, four-phonon and isotope scattering but none by spins, and wave-like tunnelling between branches, on forces from r²SCAN+U", "program": "The DFT code, phono3py 4.13 and FourPhonon 1.3, with our own scripts for the force constants", "known_error": "In our test of r²SCAN near 300 K on 44 crystals that are bonded in three dimensions, it lay typically 13% above single crystals' measured values and 50% above polycrystals', and one in ten was off by a factor of 2. None of those was a metal or a magnet, or held hydrogen."}, "notes": ["The crystal is taken as perfectly ordered, and any mixing of its elements on one kind of site, as in a solid solution, would usually lower the conductivity, and greatly if their masses differ widely.", "The conductivity is a mean over directions, for the perfect lattice as it is at 0 K, whether or not that survives to this temperature.", "The force constants were fitted to the forces in 50 randomly displaced supercells, with Born charges found by perturbation theory with PBEsol+U, on the crystal as relaxed in that, with a U of 6.2 eV on Ni.", "The strongest bonds set the cubic forces' share, which says little of a loosely held atom.", "The carriers' medians are weighted by the heat that each mode carries, and that of the free path needn't be the product of the other two. These medians follow whichever modes still carry the heat, so more scattering can raise them.", "The carriers' speed along a direction is only its part that way, and the figures that name no direction are of the mean.", "Branches are counted from the lowest at each wavevector.", "The phonons' mesh has 729 wavevectors, and a listed mode's share of the heat is that of all its equivalent wavevectors together. The modes nearest Γ also stand for the longer waves that the mesh misses, so their shares, and those of the lowest frequencies, depend on the mesh.", "Tunnelling between branches is in the conductivity, and is left out of the shares of the heat and of the medians.", "An element's sites are numbered in the order in which the structure lists them.", "The heat capacity and the diffusivity too are the vibrations' alone.", "Wavevectors q are in the reciprocal axes of the conventional cell.", "The remaining notes are on the crystal's structure and ground state.", "In our tests on oxides of divalent Mn or Ni, the gap in r²SCAN with a U was mostly too narrow, by up to 1.8 eV.", "r²SCAN+U can choose the wrong magnetic order, or give one to a crystal that really has none."], "values": {"conductivity_W_per_m_K": 4.9, "conductivity_by_axis_W_per_m_K": {"a": 6.0, "b": 6.0, "c": 2.7}, "isotopically_pure_conductivity_W_per_m_K": 4.9, "conductivity_in_100_nm_grains_W_per_m_K": 3.0, "conductivity_by_axis_within_one_100_nm_grain_W_per_m_K": {"a": 3.7, "b": 3.7, "c": 1.6}, "frequency_below_which_heat_is_carried_in_100_nm_grains_cm-1": {"50%": 63, "90%": 168}, "percent_of_heat_by_the_lowest_three_branches_in_100_nm_grains": 77, "lattice_thermal_diffusivity_mm2_per_s": 2.3, "isochoric_heat_capacity_MJ_per_m3_K": 2.15, "heat_carriers": {"median_free_path_nm": 58, "median_speed_km_per_s": 2.9, "median_lifetime_ps": 18, "percent_of_heat_capacity_that_carries_half_the_heat": 0.6}, "heat_carriers_along_the_best_direction": {"median_speed_km_per_s": 2.5, "median_lifetime_ps": 16, "percent_of_heat_capacity_that_carries_half_the_heat": 0.35}, "heat_carriers_along_the_worst_direction": {"median_speed_km_per_s": 2.0, "median_lifetime_ps": 23, "percent_of_heat_capacity_that_carries_half_the_heat": 0.15}, "frequency_below_which_heat_is_carried_cm-1": {"50%": 51, "90%": 130}, "percent_of_heat_by_frequency_cm-1": {"0 to 20": 7, "20 to 40": 27, "40 to 60": 31, "60 to 80": 9, "80 to 100": 11, "100 to 120": 4, "120 to 140": 2, "140 to 160": 2, "160 to 180": 2, "180 to 200": 1, "over 200": 4}, "percent_of_heat_by_branch": {"1": 25, "2": 36, "3": 25, "4": 2, "5": 1, "6": 1, "7 to 42": 10}, "modes_that_carry_the_most_heat": [{"branch": 3, "at": "q = (1/9, 0, 0)", "equivalent_wavevectors": 6, "frequency_cm-1": 50, "speed_km_per_s": 5.6, "lifetime_ps": 22, "percent_of_heat": 5.5}, {"branch": 2, "at": "q = (1/9, 0, 0)", "equivalent_wavevectors": 6, "frequency_cm-1": 28, "speed_km_per_s": 3.2, "lifetime_ps": 63, "percent_of_heat": 5.0}, {"branch": 3, "at": "q = (0, 1/9, 1/3)", "equivalent_wavevectors": 6, "frequency_cm-1": 51, "speed_km_per_s": 5.4, "lifetime_ps": 20, "percent_of_heat": 3.9}, {"branch": 2, "at": "q = (0, 1/9, 1/3)", "equivalent_wavevectors": 6, "frequency_cm-1": 30, "speed_km_per_s": 3.2, "lifetime_ps": 55, "percent_of_heat": 3.8}, {"branch": 3, "at": "q = (1/9, 0, 1/3)", "equivalent_wavevectors": 6, "frequency_cm-1": 52, "speed_km_per_s": 5.4, "lifetime_ps": 20, "percent_of_heat": 3.8}, {"branch": 2, "at": "q = (1/9, 0, 1/3)", "equivalent_wavevectors": 6, "frequency_cm-1": 29, "speed_km_per_s": 3.1, "lifetime_ps": 56, "percent_of_heat": 3.5}, {"branch": 1, "at": "q = (1/9, 0, 0)", "equivalent_wavevectors": 6, "frequency_cm-1": 19, "speed_km_per_s": 2.5, "lifetime_ps": 57, "percent_of_heat": 2.8}, {"branch": 1, "at": "q = (0, 1/9, 2/3)", "equivalent_wavevectors": 6, "frequency_cm-1": 34, "speed_km_per_s": 3.1, "lifetime_ps": 42, "percent_of_heat": 2.0}], "heat_capacity_weighted_anharmonic_linewidth_percent_of_frequency": 1.9, "cubic_forces_at_classical_thermal_displacements_percent_of_harmonic": 17, "four_phonon_percent_of_heat_carrying_phonons_scattering": 9, "tunnelling_percent_of_conductivity": 5}, "structure": {"cell": {"a": 4.993, "c": 28.644}, "sites": [["K", "6c", 0, 0, 0.2112], ["Ni", "6c", 0, 0, 0.3347], ["As", "6c", 0, 0, 0.0606], ["O", "6c", 0, 0, 0.1189], ["O", "18f", 0.0052, 0.3441, 0.6249]], "relaxed_in": "r²SCAN+U (U = 2.4 eV on Ni)", "starting_structure": "a calculated one from the Materials Project"}, "ground_state": {"method": "r²SCAN+U", "program": "dft", "energy_above_hull_meV_per_atom": 0, "magnetic_order": "antiferromagnetic"}, "notes_on_the_results": {"notes": ["The forces are those of the antiferromagnetic state that was calculated, at 0 K. Its spins then have less symmetry than the crystal, so the fit averages the force constants over their domains, and misses the harmonic forces by 0.8%. Heat that the spins carry is left out, and so is their scattering of phonons. That scattering would lower the lattice's part, above all where the spins are disordered. In our test at 300 K, MnF₂, MnO and MnTe, and NiO and Fe₂O₃ with a U, came out at 0.7 to 1.4 times their measured conductivities, but Cr₂O₃ at 3.4 times.", "The conductivity would be 11% higher without four-phonon scattering, and 1% lower in the relaxation-time approximation.", "Our own correction for the longest sound waves, which phono3py's mesh samples poorly, gives 14% of the conductivity.", "The grains' walls are taken to scatter every phonon. The conductivity in grains includes 0.24 W/(m K) of tunnelling, which was calculated again with the walls' scattering added to the modes' widths. The values by axis within one grain include tunnelling.", "Tunnelling isn't calculated again for the mean values without four-phonon scattering and with one isotope of each element, but is held at 0.24 W/(m K).", "By the fitted force constants, the lowest optical mode at Γ is 100 cm⁻¹, moving the atoms mostly perpendicular to c, with 73% of its kinetic energy on K, 14% on As and 12% on O; and the lowest mode of the waves that double the cell, at q = (0, 0, 3/2), is 28 cm⁻¹, moving the atoms mostly perpendicular to c, with 33% of its kinetic energy on As, 28% on O (22% on O2), 28% on Ni and 11% on K. Under 40 cm⁻¹ the fit can be off by tens of cm⁻¹, and can hide a weak instability. A mode can be low because its atoms are heavy, so these shares needn't show which atom is held most loosely.", "A separate calculation of its harmonic spectrum, by frozen waves, found no imaginary mode at its own wavevectors."]}, "run_times": {"this_property": ["Drawing of randomly displaced supercells: 3 s on 4 vCPUs (AMD EPYC).", "r²SCAN+U single point, 54 runs (spin-polarised): from 18 s (84 atoms, 3 k-points) to 96 s (140 atoms, 4 k-points) on 16 vCPUs (AMD EPYC), summing to 40 min.", "PBEsol+U single point, 2 runs (28 atoms, spin-polarised): 9 s (24 k-points) and 24 s (112 k-points) on 16 vCPUs (AMD EPYC).", "PBEsol+U relaxation (28 atoms, 24 k-points, spin-polarised, 5 steps): 19 s on 16 vCPUs (AMD EPYC).", "PBEsol+U single point with band energies, 2 runs (28 atoms, 112 k-points, spin-polarised): 39 s (bands at 25 k-points) and 52 s (bands at 120 k-points) on 16 vCPUs (AMD EPYC).", "PBEsol+U DFPT permittivity and Born charges with their ground state (28 atoms, 24 k-points, further k-points of its own for the field's response, spin-polarised): 62 s on 16 vCPUs (AMD EPYC).", "phono3py and FourPhonon, phonon Boltzmann transport with three-phonon scattering and randomly sampled four-phonon processes, after a fit of force constants to given forces (14 atoms, 729 three-phonon q-points): 8.9 min on 16 vCPUs (AMD EPYC).", "Together these used 14 vCPU-hours."]}}